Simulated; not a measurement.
{"formula": "La2NiRuB2N2", "space_group": "P-4m2", "property": "electric field gradients and quadrupole couplings", "method": {"name": "r²SCAN", "program": "our DFT code", "known_error": "In our tests on 74 crystals, 83 quadrupole couplings of various elements lay typically 10% from the measured ones, and within 25% four times in five, though small ones can be far off."}, "notes": ["The gradients are for atoms at rest. Vzz is the tensor's principal value of largest size. A coupling is the size of eQVzz/h, for the isotope's tabulated quadrupole moment Q (Stone, IAEA, INDC(NDS)-0833, 2021).", "The gradient at Ni is less sure than the known error says. In our repeats of gradients over 0.3 × 10²¹ V/m² that passed our other checks, our DFT code's and VASP's sizes differed by over a quarter at 17 of 48 sites of Ni and 12 of 44 of Ir, against 4% of all others."], "caution": "Some of these results are doubtful; see the notes after them.", "structure": {"cell": {"a": 3.767, "c": 7.587}, "sites": [["La", "2g", 0, 0.5, 0.3255], ["Ni", "1a", 0, 0, 0], ["Ru", "1b", 0.5, 0.5, 0], ["B", "2g", 0, 0.5, 0.8552], ["N", "2g", 0, 0.5, 0.6598]], "relaxed_in": "r²SCAN", "starting_structure": "a calculated one from the Open Quantum Materials Database"}, "values": {"sites": {"La": {"Vzz_1e21_V_per_m2": -2.68, "asymmetry": 0.58, "isotope": "139La", "quadrupole_coupling_size_MHz": 13.4, "highest_NQR_line_MHz": 2.76}, "Ni": {"Vzz_1e21_V_per_m2": 6.83, "asymmetry": 0.0, "isotope": "61Ni", "quadrupole_coupling_size_MHz": 26.7, "highest_NQR_line_MHz": 13.4}, "Ru": {"Vzz_1e21_V_per_m2": 14.4, "asymmetry": 0.0, "isotope": "101Ru", "quadrupole_coupling_size_MHz": 160, "highest_NQR_line_MHz": 48.1}, "B": {"Vzz_1e21_V_per_m2": -1.23, "asymmetry": 0.54, "Vzz_axis": "along c (towards a neighbouring N)", "isotope": "11B", "quadrupole_coupling_size_MHz": 1.2, "highest_NQR_line_MHz": 0.631}, "N": {"Vzz_1e21_V_per_m2": 0.43, "asymmetry": 0.63, "isotope": "14N", "quadrupole_coupling_size_MHz": 0.211, "highest_NQR_line_MHz": 0.192}}}, "ground_state": {"method": "r²SCAN", "program": "our DFT code", "energy_above_hull_meV_per_atom": 0, "magnetic_order": "none"}, "notes_on_the_results": {"notes": ["By Löwdin's projections, B's p orbital along the axis of Vzz holds 0.86 electrons, and the two across it 0.81 each on average. These counts move charge from anions to cations, so they compare only between sites with like neighbours, and to about 0.03 electron. In our tests an imbalance of under 0.2 electron followed the gradient poorly.", "At La, Ni, Ru and N, a coarser mesh of k-points may change the gradient by up to a quarter, or by 0.04 × 10²¹ V/m² where it is small."]}, "run_times": {"this_property": ["Our DFT code, r²SCAN single point with electric field gradients (8 atoms, 3,584 k-points): 21 s on 16 vCPUs (AMD EPYC).", "Our DFT code, r²SCAN single point with electric field gradients (8 atoms, 1,728 k-points): 34 s on 4 vCPUs (AMD EPYC).", "Our DFT code, r²SCAN single point (8 atoms, 784 k-points): 36 s on 4 vCPUs (AMD EPYC).", "Together these used 10 vCPU-minutes."]}}